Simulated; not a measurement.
{"formula": "KNa2AgO2", "space_group": "Pnnm", "property": "relaxed structure and formation energy", "method": {"name": "r²SCAN", "program": "dft", "known_error": "On oxides and halides in our tests, it missed measured formation enthalpies by 0.07 eV per atom and volumes by 1% on average. Its competing phases and elements may have used any of our builds. Put on one zero, their energies agreed within 0.13 meV per atom in nine of ten, but about one magnetic run in fifty ended in another state."}, "notes": ["A learned potential took the relaxation's first steps, and DFT finished it. No distortion of lower symmetry was looked for, except any that an order of spins or orbitals brings, so the crystal may be unstable against one.", "The hull is built from a list of measured and predicted phases of these elements, in the same method. Most of those were relaxed by a learned potential and then loosely by DFT, which in a few left the potential's cell as it was.", "In our tests the cohesive energies of 22 transition metals missed by 0.4 eV per atom on average, and a compound carries its elements' errors in proportion.", "The formation energy is relative to bcc K, bcc Na, fcc Ag and O₂ molecules.", "Our list of phases has no other structure of this formula, so none was compared.", "r²SCAN puts Cu's and Ag's filled d levels too high, so such a compound's gap is typically 0.8 to 1.5 eV too narrow, and can close."], "values": {"formation_energy_eV_per_atom": -1.124, "energy_above_hull_meV_per_atom": 8, "cohesive_energy_eV_per_atom": 3.05, "band_gap_eV": 2.17, "gap_is_direct": false, "least_direct_gap_eV": 2.26, "density_g_per_cm3": 3.47, "volume_Å3_per_atom": 17.95, "magnetic_order": "none", "dimensions_of_bonding": 3, "is_polar": false, "nearest_neighbours_Å": {"Ag–O": 2.02, "Na–O": 2.25, "K–O": 2.8}, "neighbours": {"K": "4 O at 2.80 Å [KO₄ square]", "Na": "3 O (1 at 2.25 and 2 at 2.29 Å) [NaO₃ trigonal plane]", "Ag": "2 O at 2.02 Å (180° apart)", "O": "1 Ag at 2.02 Å, 3 Na (1 at 2.25 and 2 at 2.29 Å) and 2 K at 2.80 Å [OAgNa₃K₂ octahedron, angles 79 to 115°]"}, "shortest_distances_of_other_pairs_Å": {"Na–Ag": 3.09, "K–Na": 3.25, "K–Ag": 3.36, "Na–Na": 3.38, "K–K": 3.87, "Ag–Ag": 3.87}, "lowest_mixture_of_other_formulas": [{"formula": "Na3AgO2", "space_group": "Ibam", "share_of_atoms": 0.667, "formation_energy_eV_per_atom": -1.162, "structure_is_from": "the Materials Project"}, {"formula": "K3AgO2", "space_group": "P2_12_12_1", "share_of_atoms": 0.333, "formation_energy_eV_per_atom": -1.073, "structure_is_from": "the Materials Project"}], "energy_above_that_mixture_meV_per_atom": 8}, "structure": {"cell": {"a": 5.494, "b": 10.142, "c": 3.866}, "sites": [["K", "2a", 0, 0, 0], ["Na", "4g", 0.407, 0.2324, 0], ["Ag", "2c", 0, 0.5, 0], ["O", "4g", 0.2505, 0.6465, 0]], "relaxed_in": "r²SCAN", "before_relaxation": {"source": "a calculated one, made by putting other elements into a structure from the Materials Project or the Crystallography Open Database and relaxing it with the learned potential PET-OMat", "space_group": "Pnnm", "cell": {"a": 5.54, "b": 10.353, "c": 3.966}, "sites": [["K", "2a", 0, 0, 0], ["Na", "4g", 0.4124, 0.2298, 0], ["Ag", "2c", 0, 0.5, 0], ["O", "4g", 0.2478, 0.646, 0]]}}, "notes_on_the_results": {"notes": ["Through its 3 O, Na shares corners with 6 Na (Na–O–Na 96 to 115°). That count leaves out K and Ag.", "The relaxed crystal is itself among the listed phases, one from OQMD.", "No moments survive from a start with parallel spins.", "The band gap is indirect, from the zone-boundary point k = (0.5, 0.5, 0) to Γ. The least direct gap lies at Γ. Here k is in the reciprocal axes of the conventional cell."]}, "run_times": {"relaxation_and_ground_state": ["r²SCAN single point, 2 runs (12 atoms): 16 s (48 k-points, spin-polarised) and 33 s (180 k-points) on 4 vCPUs (Intel Xeon).", "r²SCAN relaxation (12 atoms, 48 k-points, 5 steps): 15 s on 4 vCPUs (Intel Xeon).", "r²SCAN single point with band energies (12 atoms, 48 k-points, bands at 85 k-points): 6 s on 16 vCPUs (AMD EPYC).", "r²SCAN single point with band energies (12 atoms, 48 k-points, bands at 16 k-points): 18 s on 4 vCPUs (Intel Xeon).", "Together these used 7.1 vCPU-minutes."]}}